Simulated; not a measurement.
{"formula": "Zr3Ni5", "space_group": "Cmcm", "property": "orbital make-up of the electronic states", "method": {"name": "r²SCAN, with Löwdin's projections of the states", "program": "our DFT code", "known_error": "In our tests on 61 crystals, our DFT code and VASP agreed within 0.05 eV on a centre and 1 point on a share nine times in ten, but another choice of orbitals often changes a share by 10 to 60% of itself, and typically moves a centre by 0.1 eV, or by 0.3 for an early metal's d and 0.7 for a metal's p."}, "notes": ["Our DFT code projects the states on free atoms' orbitals, made orthogonal by Löwdin's method, and our own script averages over energy, so counts and shares are approximate.", "A shell's centre is the mean energy of the middle 80% of its filled states, over all its element's atoms, and its marks are the means around their 10% and 90% points. Its count includes its share of the bonds, so a formally empty shell has one too.", "Energies are from the Fermi level, and states are counted down to −12 eV, or −17 for Zr 4d. A shell may have gaps between its marks, so its centre is a mean and needn't be a level. Weight in a distant band can pull a mark far out, and the centre too.", "Densities of states are of both spins, and are converged to about 5%, except beside narrow peaks and in dips. Those at the Fermi level are averaged over about 0.1 eV, so beside a steep edge they take in its tail.", "The rest of the states lies in shells that aren't named, such as most elements' outer s, or in no orbital, as between the atoms. Most metals' empty p shells aren't projected on, so their neighbours' counts and shares take in part of that weight."], "structure": {"cell": {"a": 8.246, "b": 6.401, "c": 8.944}, "sites": [["Zr", "4c", 0, 0.1507, 0.25], ["Zr", "8e", 0.2983, 0, 0], ["Ni", "4c", 0, 0.5503, 0.25], ["Ni", "8f", 0, 0.1749, 0.5575], ["Ni", "8g", 0.2146, 0.7955, 0.25]], "relaxed_in": "r²SCAN", "starting_structure": "a calculated one from the Alexandria database"}, "values": {"filled_shells": {"Zr 4d": {"electrons_per_atom": 3.1, "centre_eV": -2.51, "lower_mark_eV": -4.4, "upper_mark_eV": -0.4}, "Ni 3d": {"electrons_per_atom": 8.8, "centre_eV": -2.28, "lower_mark_eV": -3.6, "upper_mark_eV": -1.1}}, "states_at_the_fermi_level_per_eV_per_atom": 0.68, "mean_states_per_eV_per_atom_in_ranges_from_the_fermi_level": {"−1.5 to 0 eV": 1.1, "−0.3 to 0 eV": 0.77, "0 to 0.3 eV": 0.8, "0 to 1.5 eV": 0.87}, "shares_at_the_fermi_level_percent": {"Zr 4d": 49, "Ni 3d": 31, "the rest": 20}, "states_at_the_fermi_level_per_eV_per_atom_of_its_element": {"Zr 4d": 0.89, "Ni 3d": 0.33}}, "ground_state": {"method": "r²SCAN", "program": "our DFT code", "energy_above_hull_meV_per_atom": 33, "magnetic_order": "none"}, "notes_on_the_results": {"notes": ["Within 1.5 eV of the Fermi level the density of states, per eV and atom and averaged over about 0.1 eV, is highest (2.60) at the lower end of that range. Within 1.5 eV of the Fermi level it is lowest (0.60) at −0.45 eV."]}, "run_times": {"this_property": ["Our DFT code, r²SCAN single point with density of states (16 atoms, 196 k-points, 1,352-point k-mesh for the density of states): 53 s on 16 vCPUs (AMD EPYC)."]}}